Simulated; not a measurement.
{"formula": "Li4MnAlO6", "space_group": "C2", "property": "band gap", "method": {"name": "HSE06, without phonons or spin–orbit coupling", "program": "dft", "known_error": "In our tests HSE06 and r²SCAN disagreed on which magnets are half-metals, as on Co₂MnSi and Co₂FeSi, and we have no test of one spin's gap against measurement."}, "notes": ["HSE06 exaggerates a metal's splitting of the spins, and can make a half-metal of one that really has no such gap, or no moments.", "The calculation keeps the crystal's symmetry, so it could miss a gap that needs orbitals or charges to order, or atoms to pair.", "The remaining notes are on the crystal's structure and ground state.", "r²SCAN+U can choose the wrong magnetic order, or give one to a crystal that really has none."], "caution": "The crystal's structure or ground state is in some doubt; see the notes after the results.", "structure": {"cell": {"a": 4.881, "b": 8.502, "c": 4.986, "beta": 109.58}, "sites": [["Li", "2a", 0, 0, 0], ["Li", "2a", 0, 0.3149, 0], ["Li", "2a", 0, 0.6607, 0], ["Li", "2b", 0, 0.1554, 0.5], ["Mn", "2b", 0, 0.8251, 0.5], ["Al", "2b", 0, 0.4929, 0.5], ["O", "4c", 0.2182, 0.6575, 0.7275], ["O", "4c", 0.2462, 0.4777, 0.2761], ["O", "4c", 0.2461, 0.8358, 0.2781]], "relaxed_in": "r²SCAN+U (U = 1.7 eV on Mn)", "starting_structure": "a calculated one from the Open Quantum Materials Database"}, "values": {"band_gap_eV": 0.0, "gap_of_one_spin_eV": 4.9, "sizes_of_the_largest_moments_within_atomic_spheres_μB": {"Mn": 2.57, "O": 0.29}}, "ground_state": {"method": "r²SCAN+U", "program": "dft", "energy_above_hull_meV_per_atom": 60, "band_gap_eV": 0.0, "magnetic_order": "ferromagnetic"}, "notes_on_the_results": {"notes": ["The bands touch, cross or nearly do, so any gap is under 0.05 eV.", "The band edges aren't followed once the gap has closed, so how far the bands overlap or have crossed is unknown.", "It is a half-metal in HSE06: the minority spin has a gap of 4.90 eV, with the Fermi level about 0.6 eV above the gap's lower edge.", "In r²SCAN+U it is a half-metal too.", "The remaining notes are on the crystal's structure and ground state.", "The ground state's Fermi level lies about 0.4 eV below a gap of about 2.7 eV, with 1 hole between them for every 12 atoms.", "The crystal comes out as a metal with its U, which suits insulators: a U favours moments, and an order of charges or orbitals that would open a gap can be missed."]}, "run_times": {"this_property": ["HSE06 single point with band energies, 2 runs (12 atoms, 180 k-points, bands at 10 k-points, spin-polarised): 70 to 95 s each on 16 vCPUs (Intel Xeon).", "PBEsol+U single point, 6 runs (12 atoms, 3×3×3 k-mesh, spin-polarised): 4 to 12 s each on 4 vCPUs, summing to 35 s.", "PBEsol+U search for the lowest filling of the orbitals (12 atoms, 3×3×3 k-mesh, spin-polarised, light settings): 4 s on 4 vCPUs (AMD EPYC).", "Together these used 47 vCPU-minutes."]}}